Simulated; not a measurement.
{"formula": "Y2MgCu3Ge4", "space_group": "P-4m2", "property": "optical response and colour of a metal", "method": {"name": "r²SCAN", "program": "dft", "known_error": "In our tests on 21 metals, its reflectance near 633 nm missed the measured one by 4 percentage points in the median, but by 19 to 28 in copper, TiN and AuAl₂, and in an earlier test by 38 in VN."}, "notes": ["The spectrum is that of independent particles, without local fields or spin–orbit coupling. The free electrons' damping isn't calculated, but taken as 0.1 eV. The transitions between bands are smeared by 0.1 eV, and their lifetimes, which would smooth peaks and dips, are left out.", "A reflectance is a flat surface's at normal incidence, and the colour is that of its mirror reflection in daylight. They and ε are means over polarisations. The film is free-standing and has that mean ε, and the sunlight is AM1.5G. The sphere is far smaller than the wavelength, and a value for a range is a mean over photon energy.", "r²SCAN puts the filled d bands of Cu too high, so any transitions from them begin too low, in a true metal by some tenths of an eV.", "The lowest plasmon is taken as the first energy at which ε₁ rises through zero with an ε₂ under 2, or under 5 if that zero is sharp. The strongest peak of energy loss can lie far higher. Over 8 eV ε₁ often grazes zero, so the plasmon can be many eV wide, and another zero could have counted. Its energy hasn't been tested against measurement."], "values": {"unscreened_plasma_energy_of_free_electrons_eV": 4.25, "least_unscreened_plasma_energy_over_polarisations_eV": 2.15, "polarisation_of_plasmon_and_onset": "across c", "lowest_plasmon_eV": 15.26, "interband_onset_eV": null, "reflectance_percent": {"450 nm": 50, "550 nm": 51, "633 nm": 54, "650 nm": 54}, "permittivity_at_633_nm": {"ε1": 1.3, "ε2": 22}, "interband_ε2": {"0.5 eV": 38, "0.75 eV": 23, "1 eV": 21, "1.25 eV": 21, "1.5 eV": 22, "2 eV": 21, "3 eV": 16, "5 eV": 8.9}, "colour_CIELAB": {"L*": 77, "a*": 1, "b*": 2, "C*": 2}, "sunlight_absorbed_by_an_opaque_piece_percent": 44, "daylight_through_a_10_nm_film_percent": 23, "width_of_hyperbolic_range_eV": 0.03, "absorption_of_a_small_sphere_in_water_um2_per_um3": {"400 to 700 nm": 14, "700 to 1350 nm": 5.5}, "mean_interband_ε2_from_800_to_2500_nm": 23}, "structure": {"cell": {"a": 4.068, "c": 10.688}, "sites": [["Y", "2g", 0, 0.5, 0.2595], ["Mg", "1a", 0, 0, 0], ["Cu", "1b", 0.5, 0.5, 0], ["Cu", "2g", 0, 0.5, 0.6307], ["Ge", "1c", 0.5, 0.5, 0.5], ["Ge", "1d", 0, 0, 0.5], ["Ge", "2g", 0, 0.5, 0.85]], "relaxed_in": "r²SCAN", "starting_structure": "a calculated one from the Alexandria database"}, "ground_state": {"method": "r²SCAN", "program": "dft", "energy_above_hull_meV_per_atom": 65, "magnetic_order": "none"}, "notes_on_the_results": {"notes": ["The free electrons' plasma energy is 4.25 eV (5.0 across c and 2.1 along c). The plasmon is given for light polarised across c, where the crystal conducts best. That polarisation's ε₁ first rises through zero at 1.36 eV, but with an ε₂ of 20 that is too damped to count as a plasmon. The lowest zero that is sharp, or has little loss, is the plasmon at 15.26 eV.", "For light polarised across c, the ε₂ of the transitions between bands is already over 1 at 0.3 eV, the lowest energy that is looked at, so no onset is given. A clear window, in which it stays under 1 just above the plasmon, is looked for only where the plasmon lies under 5 eV.", "At 633 nm, depending on the polarisation, it reflects 53% across c and 56% along c, a contrast of 3 points.", "The absorption of a small sphere of it in water has no strong, clear peak between 0.5 and 5 eV, but rises to 60 μm² per μm³ by 5 eV. The sphere's plasmon needs ε₁ near −3.5 and a small ε₂.", "From 2.84 eV to 4.09 eV, ε₁ is negative for one polarisation and positive for another, and that is the widest of several such stretches. But to count as hyperbolic it has to be larger in size than ε₂ in both, and no such range is 0.05 eV wide. Within that stretch it comes nearest at 3.52 eV, where ε is −3.7 + 14i across c and 2.6 + 14i along c."]}, "run_times": {"this_property": ["r²SCAN single point with independent-particle optics (10 atoms, 324 k-points, 162-point k-mesh for the optics, 136 bands, k·p interpolation between the k-points): 1.8 min on 4 vCPUs (AMD EPYC)."]}}